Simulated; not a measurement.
{"formula": "Zr4AgIn5", "space_group": "P4/mmm", "property": "Bader charges", "method": {"name": "r²SCAN, with Bader's analysis of the density", "program": "our DFT code", "known_error": "In our tests on over 100 crystals, our DFT code's and VASP's mean charges of an element differed by 0.01 e in the median, and by about 0.3 e at most, in perchlorates, where our DFT code's match a calculation with all the electrons."}, "notes": ["Sites are numbered by element in the order of the structure's list, and are given only where an element's atoms differ by 0.05 e or more.", "A Bader charge is not an oxidation state: in a salt it's usually smaller, and in an alloy it also counts how the atoms share the space.", "Our own script averages the atoms' charges, and gives any maximum of the density on a bond between two like atoms of a non-metal or metalloid to those atoms.", "Electrons between the atoms, as in an electride, count as an atom's unless the density has a maximum there."], "structure": {"cell": {"a": 3.168, "c": 21.415}, "sites": [["Zr", "2g", 0, 0, 0.192], ["Zr", "2g", 0, 0, 0.3972], ["Ag", "1a", 0, 0, 0], ["In", "1d", 0.5, 0.5, 0.5], ["In", "2h", 0.5, 0.5, 0.0915], ["In", "2h", 0.5, 0.5, 0.295]], "relaxed_in": "r²SCAN", "starting_structure": "a calculated one from the Alexandria database"}, "values": {"mean_charges_e": {"Zr": 0.87, "Ag": -0.31, "In": -0.64}, "charges_of_unlike_sites_e": {"In1": -0.88, "In2": -0.27, "In3": -0.88}, "mean_basin_volumes_Å3": {"Zr": 18.4, "Ag": 19.7, "In": 24.3}}, "ground_state": {"method": "r²SCAN", "program": "our DFT code", "energy_above_hull_meV_per_atom": 37, "magnetic_order": "none"}, "run_times": {"this_property": ["Our DFT code, r²SCAN single point with Bader charges (10 atoms, 484 k-points): 27 s on 4 vCPUs (AMD EPYC)."]}}